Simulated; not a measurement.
{"formula": "RaYbAgS3", "space_group": "C2/m", "property": "magnetic ground state among collinear orders", "method": {"name": "r²SCAN", "program": "dft", "known_error": "On compounds of Ce, Yb and the actinides in our tests, it told rightly whether a magnet has a net moment or is an antiferromagnet in 29 of 41, and gave moments to 30 of 43 that have no magnetic order."}, "notes": ["The moments are spins alone, and a site's is that within a sphere whose radius is about 0.4 of its atom's shortest bond.", "A label such as S1 counts that element's sites, in the structure's order.", "The values with spin–orbit coupling rest on a further run, with no atom moved and the spins started along c. All the others leave it out.", "Nearly all the compounds of Ra from which the hull is built are copies of like elements' compounds, so a missing competing phase is likelier than usual.", "r²SCAN binds trivalent Yb too weakly, by about 0.6 eV for each Yb atom beyond its usual error, and divalent YbCl₂ by 0.4, in our tests against measurement. It also puts Yb's filled 4f levels too high, which narrows the gap of a compound of divalent Yb or closes it.", "r²SCAN can give a metal moments that are too large, or that the real one lacks, and can choose the wrong order."], "caution": "Some of these results are doubtful; see the notes after them.", "values": {"magnetic_order": "ferromagnetic", "kind_of_order_is_decided_in_this_method": false, "net_moment_μB_per_formula_unit": 0.97, "magnetisation_T": 0.074, "site_moments_μB": {"Ag": 0.07, "Yb": 0.64, "S1": 0.06, "S2": 0.1, "S3": 0.06, "S4": 0.06}, "spin_polarisation_at_fermi_level_percent": -70, "with_spin_orbit": {"sizes_of_spin_moments_μB": {"Yb": 0.55}, "net_spin_moment_μB_per_formula_unit": 0.86}, "without_it_on_the_same_k_points": {"sizes_of_spin_moments_μB": {"Yb": 0.64}, "net_spin_moment_μB_per_formula_unit": 0.97}, "list_of_orders": [{"order": "parallel spins", "energy_meV_per_magnetic_atom": 0}, {"order": "spins opposed in none of the Yb–Yb pairs at 4.12 Å, none at 5.53 Å and all at 7.56 Å", "energy_meV_per_magnetic_atom": 0.0}, {"order": "spins opposed in half of the Yb–Yb pairs at 4.12 Å, none at 5.53 Å and none at 7.56 Å", "energy_meV_per_magnetic_atom": 0.1}, {"order": "spins opposed in half of the Yb–Yb pairs at 4.12 Å, none at 5.53 Å and all at 7.56 Å", "energy_meV_per_magnetic_atom": 0.3}, {"order": "spins opposed in half of the Yb–Yb pairs at 4.12 Å, all at 5.53 Å and none at 7.56 Å", "energy_meV_per_magnetic_atom": 1.2}]}, "structure": {"cell": {"a": 17.377, "b": 4.119, "c": 8.708, "beta": 103.65}, "sites": [["Ag", "4i", 0.0066, 0, 0.7033], ["Ra", "4i", 0.3605, 0, 0.9316], ["Yb", "4i", 0.3363, 0, 0.4234], ["S", "2a", 0, 0, 0], ["S", "2d", 0, 0.5, 0.5], ["S", "4i", 0.1681, 0, 0.7889], ["S", "4i", 0.1718, 0, 0.3711]], "relaxed_in": "r²SCAN", "starting_structure": "a guess, made by putting other elements into another crystal's structure, with its cell estimated from like compounds, by learned potentials and a fit to DFT's volumes"}, "ground_state": {"method": "r²SCAN", "program": "dft", "energy_above_hull_meV_per_atom": 5}, "notes_on_the_results": {"notes": ["By their coarse meshes of k-points, the list's energies can be several meV off.", "The polarisation is averaged over about 0.1 eV, and is negative since it favours the minority spin.", "The magnetic order is undecided, since the lowest states are too close to rank with confidence. One of them has opposed spins and no net moment, and the values are for another. The pairs that S bridges at over 140° are Yb–S–Yb at 5.53 Å (180°).", "This is the lowest state found from 11 collinear starts. The list's distances and energies, per Yb, are from rougher runs with fewer k-points, on the structure relaxed from parallel spins. With the full k-points, and relaxed only where that promised a gain, the best other state (spins opposed in half of the pairs at 4.12 Å, none at 5.53 Å and none at 7.56 Å) lies 0.3 meV per Yb higher. The list leaves out further states, from +1.6 up.", "The majority spin has a gap of 1.84 eV, with the Fermi level within 0.05 eV of its lower edge.", "With an open 4f shell on Yb, the crystal may really have a gap: in our tests r²SCAN left none in NaYbS₂, to which HSE06 gave 2.2 eV."]}}